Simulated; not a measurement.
{"material": "amorphous SiO₂/largely crystalline HfO₂ with an oxide layer of 75% W and 25% Sr", "family": "dipole layers between amorphous silica and largely crystalline hafnia", "design": {"dopant": "W", "codopant": "Sr", "share": 25}, "added_cations_1e14_per_cm2": {"Sr": 1.81, "W": 5.44}, "method": "Learned potentials made this structure. NEP89 quenched the two films, and PET-MAD relaxed them, and then, with every mass set to 25 u, melted the middle of the stack at 5000 K, held it at 3200 K for 4.5 ps, cooled it to 1400 K in 9 ps and then to 100 K, and relaxed it. r²SCAN at 500 eV (PAW, Γ point, dipole correction) then relaxed it for up to 12 steps, towards 0.12 eV/Å. Atoms tagged 0 stayed where the potentials put them, and those tagged 2 moved as one body. The undoped stacks' and crystalline oxides' values were calculated beforehand in the DFT code, with the same PAW files. A threshold shift is the vacuum step of a blank, which is the same stack with a layer of HfO₂, less this stack's.", "check_against_measurements": "This method missed its check: for six elements, differences between mean shifts were 0.32 V off, where 0.25 was allowed and predicting no change gives 0.44. That supports a large change's direction, and not its size. The other quantities are unchecked. Measured with Sr alone, in other stacks: the most negative of five caps of unknown dose (Kirsch et al., Applied Physics Letters, 2008), whose shifts were 0.25 to 0.6 V in size (Sivasubramani et al., VLSI Symposium 2007). No measured shift was compared for W.", "limits": "There is no silicon channel, gate metal or fixed charge, and the layer was put at the interface by hand. The potentials have no explicit long-range electrostatics. PET-MAD's energies favour large dipoles more than r²SCAN's do, so it probably exaggerates differences between layers. The slab's free faces can set its gap. The melt's height is fixed by an assumed volume for each oxide, which the added thickness mostly repeats.", "note": "This is one small glass. Its step scatters from glass to glass by 0.6 to 1.2 V, depending on the layer, so only the mean of many is a prediction. A state's shares are as the DFT code divides it among the atoms, and another division would give other shares.", "zero_of_the_shifts": "The blank only adds HfO₂ to HfO₂, which should shift nothing, yet its vacuum step lies 0.26 ± 0.05 V from that of the stack with no layer, for an unknown cause. So the zero of these shifts is unsure by about that much, and those from the blank were mostly more negative than the measured ones.", "threshold_shift_of_all_cells_V": {"mean": -0.501, "standard_error": 0.077, "cells": 128, "mean_from_the_stack_with_no_layer": -0.236}, "r2SCAN": {"vacuum_step_hafnia_less_silica_eV": -1.603, "slab_gap_eV": 2.783, "highest_filled_state_shares": {"Si": 0.04, "O": 0.94, "Hf": 0.0, "W": 0.01, "Sr": 0.01}, "lowest_empty_state_shares": {"Si": 0.01, "O": 0.36, "Hf": 0.04, "W": 0.59, "Sr": 0.0}, "threshold_shift_V": -0.329, "largest_force_left_eV_per_angstrom": 0.98, "dopants": {"Sr": {"effective_coordination_number": 6.13, "oxygen_bond_angstrom": 2.573, "share_of_its_oxygens_on_Si": 0.31, "share_of_its_oxygens_on_Hf": 0.23}, "W": {"effective_coordination_number": 4.02, "oxygen_bond_angstrom": 1.811, "share_of_its_oxygens_on_Si": 0.2, "share_of_its_oxygens_on_Hf": 0.36}}, "Si_O_Si_bridges": 45, "oxygens_on_one_Si": 6, "O_O_bonds": 0}, "structure_from_the_learned_potentials": {"cell_angstrom": [10.5, 10.5, 30.0], "elements": "Si O O O O Si Si O O O Si O Si O O Si Si O Si Si O O O O O O O Si O O Si O O O O O O O Si O Si Si O O Si O Si O O O O Si O O O O Si O O O Si O O Si O O Si O O Si Si Si O Hf Hf O O O O O O O O Hf O Hf O O O O O Hf O Hf O Hf O O O O O Hf Hf O O Hf Hf O O O O O Hf Hf O O O O Hf Hf O O O O Hf Hf O O O O Hf Hf O O Hf Hf O Hf Hf O O O Hf O O O W O O W O O O O O W O O W W O O O O O Sr O O O Sr W O", "tags": "0000010110110111001010101011001011000011011001010110110111100001101001002212221211111122212121211221211122121112221111221221121112222221122122111111111111111111111111111111", "positions_angstrom": [[2.89, 8.423, 5.638], [7.888, 6.806, 5.986], [8.286, 2.009, 6.965], [9.665, 8.575, 5.49], [4.387, 8.602, 5.063], [7.07, 1.561, 13.577], [6.776, 9.222, 8.52], [4.161, 3.372, 9.627], [0.112, 3.814, 12.754], [8.072, 8.752, 7.656], [0.054, 8.654, 10.829], [10.325, 5.129, 10.503], [1.938, 3.24, 6.705], [7.17, 10.203, 9.739], [6.531, 8.118, 11.996], [9.487, 6.168, 9.62], [1.843, 8.073, 8.179], [3.144, 2.26, 6.226], [8.001, 7.445, 11.779], [1.388, 6.0, 6.18], [6.088, 1.892, 10.368], [4.971, 0.527, 5.473], [1.255, 8.478, 11.871], [1.742, 9.541, 5.281], [6.684, 0.475, 12.414], [8.966, 5.626, 8.175], [10.44, 7.539, 9.641], [9.901, 2.322, 12.673], [0.643, 9.047, 7.638], [0.4, 2.81, 6.401], [0.377, 1.168, 9.977], [2.182, 4.626, 5.942], [3.799, 7.661, 11.621], [6.016, 9.739, 16.919], [7.006, 9.18, 5.228], [5.868, 2.868, 5.917], [1.496, 6.551, 7.711], [10.315, 5.756, 5.882], [2.417, 7.48, 12.524], [5.616, 8.165, 9.397], [8.16, 8.385, 6.061], [6.122, 0.345, 10.878], [8.285, 2.482, 13.076], [10.125, 0.452, 6.01], [8.85, 5.644, 6.551], [1.96, 1.595, 9.996], [0.329, 9.528, 6.1], [2.7, 8.386, 9.558], [4.987, 1.571, 7.977], [9.992, 1.991, 11.041], [1.639, 6.033, 12.371], [9.874, 1.693, 6.982], [0.206, 10.106, 10.249], [4.682, 10.075, 10.769], [2.157, 7.042, 5.203], [5.084, 6.077, 13.723], [4.248, 8.53, 10.277], [2.09, 3.991, 10.946], [9.209, 8.563, 11.759], [5.635, 9.435, 7.393], [4.702, 1.822, 6.384], [6.578, 3.609, 8.279], [3.113, 8.473, 7.255], [0.897, 4.763, 11.699], [7.356, 0.852, 15.08], [1.97, 3.516, 8.29], [2.569, 3.091, 9.73], [10.328, 1.296, 8.467], [8.047, 4.34, 6.087], [5.493, 2.654, 9.087], [7.188, 3.207, 6.809], [5.518, 9.542, 5.779], [3.531, 2.063, 23.11], [0.03, 0.593, 24.503], [1.818, 7.375, 19.561], [7.026, 2.062, 23.114], [5.276, 4.55, 24.879], [5.282, 6.991, 24.93], [5.256, 8.738, 21.243], [5.282, 9.8, 24.876], [5.734, 2.44, 14.012], [5.319, 5.977, 21.074], [5.301, 7.125, 17.482], [3.545, 10.103, 20.739], [0.772, 10.273, 16.189], [0.047, 4.781, 20.787], [0.028, 4.591, 22.922], [0.025, 7.314, 23.117], [0.036, 9.842, 22.918], [8.98, 1.991, 17.254], [1.783, 9.797, 24.873], [5.201, 7.405, 19.598], [3.528, 4.591, 22.924], [3.54, 4.832, 20.817], [0.028, 2.065, 23.116], [6.993, 4.766, 20.817], [1.807, 8.713, 21.236], [3.529, 7.312, 23.12], [8.776, 4.55, 24.878], [0.066, 6.104, 19.147], [7.033, 7.31, 23.111], [1.915, 2.235, 19.502], [8.797, 7.389, 19.63], [3.522, 6.215, 19.34], [1.783, 1.738, 24.926], [3.531, 0.592, 24.501], [5.244, 2.183, 19.394], [8.775, 6.995, 24.937], [8.783, 8.712, 21.295], [5.277, 3.424, 21.195], [8.741, 3.435, 21.248], [3.535, 9.837, 22.919], [7.029, 5.844, 24.506], [8.777, 3.18, 23.405], [8.759, 9.956, 17.082], [1.832, 3.443, 21.216], [5.675, 2.002, 17.175], [0.019, 3.261, 19.411], [7.028, 0.595, 24.505], [8.778, 8.43, 23.402], [3.544, 0.97, 19.152], [1.776, 4.547, 24.878], [8.783, 9.803, 24.87], [3.532, 8.717, 19.277], [8.73, 2.251, 19.51], [1.778, 8.428, 23.402], [1.445, 2.169, 17.366], [0.11, 0.66, 18.964], [3.574, 3.46, 19.275], [5.276, 1.743, 24.932], [5.278, 3.182, 23.404], [5.282, 8.428, 23.403], [1.772, 6.989, 24.932], [7.029, 9.84, 22.921], [0.024, 5.843, 24.508], [7.056, 10.023, 20.771], [1.734, 5.95, 21.059], [1.78, 3.18, 23.402], [3.526, 5.842, 24.509], [1.738, 0.736, 20.908], [8.777, 1.743, 24.932], [7.03, 4.588, 22.923], [0.059, 9.993, 20.826], [7.041, 3.354, 19.327], [8.811, 0.716, 20.836], [10.494, 1.167, 13.568], [6.211, 7.356, 13.768], [7.059, 8.572, 19.395], [6.583, 4.676, 16.667], [0.09, 6.539, 16.894], [7.109, 7.102, 15.49], [0.348, 4.909, 16.488], [6.963, 6.085, 19.137], [3.624, 3.516, 15.762], [8.767, 5.936, 21.0], [6.875, 6.297, 17.087], [5.39, 0.739, 20.83], [8.02, 6.66, 13.183], [0.099, 1.042, 17.187], [7.276, 0.394, 16.926], [3.772, 0.773, 15.46], [2.48, 8.02, 14.018], [10.489, 8.58, 19.405], [8.137, 6.596, 10.411], [7.135, 0.828, 18.88], [0.203, 9.342, 13.992], [10.288, 7.36, 15.396], [5.372, 8.759, 14.414], [8.733, 6.823, 17.545], [3.554, 8.76, 16.021], [4.714, 2.229, 15.58], [1.67, 7.341, 17.453]]}, "structure_after_r2SCAN": {"cell_angstrom": [10.5, 10.5, 30.0], "elements": "Si O O O O Si Si O O O Si O Si O O Si Si O Si Si O O O O O O O Si O O Si O O O O O O O Si O Si Si O O Si O Si O O O O Si O O O O Si O O O Si O O Si O O Si O O Si Si Si O Hf Hf O O O O O O O O Hf O Hf O O O O O Hf O Hf O Hf O O O O O Hf Hf O O Hf Hf O O O O O Hf Hf O O O O Hf Hf O O O O Hf Hf O O O O Hf Hf O O Hf Hf O Hf Hf O O O Hf O O O W O O W O O O O O W O O W W O O O O O Sr O O O Sr W O", "tags": "0000010110110111001010101011001011000011011001010110110111100001101001002212221211111122212121211221211122121112221111221221121112222221122122111111111111111111111111111111", "positions_angstrom": [[2.89, 8.423, 5.638], [7.888, 6.806, 5.986], [8.286, 2.009, 6.965], [9.665, 8.575, 5.49], [4.387, 8.602, 5.063], [7.129, 1.648, 13.266], [6.776, 9.222, 8.52], [4.178, 3.459, 9.59], [0.273, 3.777, 12.833], [8.072, 8.752, 7.656], [0.142, 8.667, 10.738], [10.256, 5.085, 10.575], [1.938, 3.24, 6.705], [7.174, 10.266, 9.664], [6.567, 8.203, 11.845], [9.527, 6.152, 9.602], [1.843, 8.073, 8.179], [3.144, 2.26, 6.226], [8.057, 7.617, 11.596], [1.388, 6.0, 6.18], [6.04, 1.929, 10.351], [4.971, 0.527, 5.473], [1.228, 8.471, 11.89], [1.742, 9.541, 5.281], [6.778, 0.458, 12.233], [8.966, 5.626, 8.175], [10.563, 7.461, 9.644], [10.089, 2.305, 12.873], [0.643, 9.047, 7.638], [0.4, 2.81, 6.401], [0.531, 1.097, 9.952], [2.182, 4.626, 5.942], [3.827, 7.687, 11.599], [6.219, 9.606, 16.53], [7.006, 9.18, 5.228], [5.868, 2.868, 5.917], [1.496, 6.551, 7.711], [10.315, 5.756, 5.882], [2.444, 7.49, 12.487], [5.64, 8.17, 9.389], [8.16, 8.385, 6.061], [6.096, 0.364, 10.766], [8.468, 2.438, 12.906], [10.125, 0.452, 6.01], [8.85, 5.644, 6.551], [2.09, 1.573, 9.904], [0.329, 9.528, 6.1], [2.714, 8.366, 9.553], [4.987, 1.571, 7.977], [10.413, 1.629, 11.379], [1.697, 6.032, 12.297], [9.874, 1.693, 6.982], [0.457, 10.025, 10.044], [4.657, 10.101, 10.688], [2.157, 7.042, 5.203], [5.302, 5.998, 13.514], [4.257, 8.536, 10.237], [2.061, 3.942, 10.923], [9.222, 8.773, 11.535], [5.635, 9.435, 7.393], [4.702, 1.822, 6.384], [6.578, 3.609, 8.279], [3.113, 8.473, 7.255], [0.925, 4.759, 11.698], [7.254, 0.91, 14.723], [1.97, 3.516, 8.29], [2.61, 3.105, 9.694], [10.328, 1.296, 8.467], [8.047, 4.34, 6.087], [5.479, 2.687, 9.057], [7.188, 3.207, 6.809], [5.518, 9.542, 5.779], [3.786, 1.826, 22.531], [0.285, 0.356, 23.924], [2.064, 7.132, 19.031], [7.281, 1.826, 22.536], [5.53, 4.313, 24.301], [5.536, 6.754, 24.352], [5.499, 8.495, 20.665], [5.537, 9.563, 24.297], [5.88, 2.654, 13.554], [5.578, 5.71, 20.519], [5.505, 6.815, 16.984], [3.779, 9.872, 20.145], [1.19, 10.007, 15.846], [0.294, 4.536, 20.243], [0.282, 4.354, 22.344], [0.28, 7.077, 22.539], [0.29, 9.605, 22.34], [9.11, 1.807, 16.727], [2.038, 9.56, 24.295], [5.443, 7.14, 19.073], [3.783, 4.354, 22.346], [3.772, 4.575, 20.256], [0.283, 1.828, 22.538], [7.264, 4.491, 20.25], [2.058, 8.493, 20.654], [3.783, 7.075, 22.541], [9.031, 4.313, 24.3], [0.326, 5.884, 18.625], [7.288, 7.073, 22.533], [2.104, 1.995, 18.857], [9.063, 7.153, 19.084], [3.757, 5.982, 18.822], [2.037, 1.502, 24.348], [3.786, 0.356, 23.922], [5.462, 1.972, 18.878], [9.029, 6.758, 24.359], [9.04, 8.472, 20.719], [5.514, 3.182, 20.651], [9.031, 3.192, 20.679], [3.789, 9.6, 22.341], [7.284, 5.607, 23.928], [9.032, 2.943, 22.826], [8.964, 9.808, 16.103], [2.069, 3.183, 20.634], [5.915, 1.873, 16.794], [0.288, 3.118, 18.813], [7.282, 0.358, 23.927], [9.033, 8.193, 22.824], [3.77, 0.729, 18.563], [2.031, 4.31, 24.3], [9.037, 9.566, 24.292], [3.774, 8.486, 18.678], [9.069, 1.983, 18.898], [2.033, 8.191, 22.824], [1.692, 2.059, 16.69], [0.246, 0.63, 18.206], [3.805, 3.218, 18.716], [5.531, 1.506, 24.354], [5.532, 2.945, 22.826], [5.536, 8.191, 22.825], [2.027, 6.752, 24.354], [7.284, 9.603, 22.343], [0.279, 5.606, 23.929], [7.319, 9.777, 20.196], [1.98, 5.712, 20.529], [2.034, 2.944, 22.824], [3.78, 5.605, 23.931], [1.944, 0.503, 20.261], [9.031, 1.506, 24.353], [7.284, 4.351, 22.345], [0.289, 9.808, 20.186], [7.3, 3.071, 18.806], [9.088, 0.48, 20.299], [10.485, 1.426, 14.262], [6.315, 7.368, 13.588], [7.32, 8.3, 18.826], [6.826, 4.492, 15.957], [0.367, 6.094, 16.438], [7.369, 7.184, 15.199], [0.64, 4.452, 16.089], [7.194, 5.811, 18.583], [3.955, 3.618, 15.492], [9.008, 5.698, 20.44], [7.102, 6.053, 16.599], [5.633, 0.471, 20.246], [8.213, 6.837, 12.98], [0.351, 1.01, 16.257], [7.498, 0.248, 16.459], [3.991, 0.936, 14.962], [2.483, 8.004, 13.976], [10.721, 8.383, 18.793], [8.173, 6.724, 10.272], [7.487, 0.528, 18.377], [-0.065, 8.991, 13.996], [10.536, 6.807, 14.888], [5.378, 8.694, 14.222], [9.002, 6.456, 17.044], [3.586, 8.918, 15.857], [5.002, 2.323, 15.206], [1.903, 7.01, 16.937]]}, "run_times": ["melt and quench of 2 cells with the learned potential PET-MAD, 64 runs (172 atoms): 2,326 to 5,954 s each on 4 vCPUs (AMD EPYC, Intel Xeon).", "r²SCAN relaxation, 128 runs (172 atoms): 147 to 1,812 s each on 16 vCPUs (AMD EPYC, Intel Xeon).", "HSE06 single point, 4 runs (172 atoms): 486 to 867 s each on 16 vCPUs (AMD EPYC, Intel Xeon)."]}